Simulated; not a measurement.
{"material": "amorphous Si₇₄Mg₂₀P₆ oxide", "family": "silicate glasses and oxynitrides", "design": {"base": "Si", "second": "Mg", "second_percent": 20, "third": "P", "third_percent": 6, "fourth": null, "fourth_percent": 0, "nitrogen": 0}, "nominal_atomic_percent": {"Mg": 7.07, "O": 64.66, "P": 2.12, "Si": 26.15}, "method": "The learned potential PET-MAD-S 1.6 cooled 6 melts of about 99 atoms (starting temperature 3800 to 4500 K) at 83 to 98 K/ps, with its pressure corrected to DFT's, to 45% of their starting temperature, and then to 300 K in a few ps. r²SCAN+rVV10 then relaxed each glass's atoms and volume at 0 K. Springs kept the hot anions from pairing. So fast a quench leaves more disorder than a real glass has, and the composition may really crystallise or unmix. VASP then calculated the cells in r²SCAN+rVV10 at one k-point, without spin. A cell counts as relaxed if no force is over 0.15 eV/Å. A learned potential proposes how the ions follow a strain or a field, and directions in which it slides are pinned. That can leave one cell's modulus a fifth too high. The moduli are Voigt's averages, an upper bound. Neighbours are counted within 1.32 times the cation's usual distance to its three nearest anions, and their means are over the cations. The mean bond length averages each kind of bond's median. The formation energy is from the elements' crystals and molecules, whose runs had their own cutoff and k-meshes, with no correction. The electrons' responses are plain r²SCAN's. The spectrum is of independent electrons on a finer mesh, with the empty bands raised by HSE06's shift. Tauc's line is fitted where α is 30,000 to 200,000 per cm, and no gap is given where it ends well below the cells' lowest transitions. The index is at 633 nm, from ε∞ in a finite field, with that spectrum's dispersion.", "check_against_measurements": {"summary": "Against measurements on dense films and bulk glasses of oxides and oxynitrides, this method's mean error, and its root-mean-square error in a change, were: density 1% low and 5% (45 cases); Young's modulus 18% low and 21% (29 cases); index 1% high and 3% (34 cases); dielectric constant κ 3% low and 37% (76 cases); Tauc gap 13% low and 23% (31 cases, and 1 with no value). Over amorphous materials of all sorts, they were 1% high and 2% for 50 bond lengths, and 1% high and 13% for 53 coordination numbers. No formation energy or thermal conductivity was compared.", "properties": {"density": {"bar": "met", "least_change_taken_as_resolved": "12%"}, "Young's modulus": {"bar": "missed, with an error in a change of 21% (23% among films), against a bar of 11% and 64% for predicting no change", "least_change_taken_as_resolved": "26%"}, "refractive index": {"bar": "missed, with an error in a change of 4.1% among films, against a bar of 3.5% and 19% for predicting no change", "least_change_taken_as_resolved": "7%"}, "dielectric constant κ": {"bar": "missed, with an error in a change of 37% (45% among films), against a bar of 15% and 90% for predicting no change", "least_change_taken_as_resolved": "57%"}, "Tauc gap": {"bar": "missed, with an error in a change of 23%, against a bar of 9% and 39% for predicting no change", "least_change_taken_as_resolved": "26%"}, "mean bond length": {"bar": "missed, with an error in a change of 2.7% among films, against a bar of 2% and 22% for predicting no change", "least_change_taken_as_resolved": "4%"}, "mean coordination number": {"bar": "missed, with an error in a change of 13% (15% among films), against a bar of 10% and 69% for predicting no change", "least_change_taken_as_resolved": "17%"}}}, "density_g_per_cm3": {"mean": 2.366, "standard_error": 0.045, "cells": 6}, "youngs_modulus_gpa": {"mean": 68.817, "standard_error": 2.609, "cells": 4}, "refractive_index": {"mean": 1.499, "standard_error": 0.016, "cells": 4}, "static_dielectric_constant": {"mean": 4.897, "standard_error": 0.28, "cells": 4}, "tauc_gap_ev": {"mean": 6.702, "standard_error": 0.097, "cells": 4}, "mean_coordination": {"mean": 4.11, "standard_error": 0.014, "cells": 6}, "mean_bond_length_angstrom": {"mean": 1.705, "standard_error": 0.003, "cells": 6}, "formation_energy_ev_per_atom": {"mean": -2.925, "standard_error": 0.003, "cells": 6}, "reuss_lower_bound_on_youngs_modulus_gpa": 62.156, "neighbours": {"Mg": {"O": {"number": 4.5, "median_distance_angstrom": 2.024}}, "O": {"Mg": {"number": 0.492, "median_distance_angstrom": 2.024}, "P": {"number": 0.125, "median_distance_angstrom": 1.544}, "Si": {"number": 1.63, "median_distance_angstrom": 1.62}}, "P": {"O": {"number": 4.0, "median_distance_angstrom": 1.544}}, "Si": {"O": {"number": 4.013, "median_distance_angstrom": 1.62}}}, "spectrum": {"note": "Near and below the gap it includes the defect states that so fast a quench leaves.", "photon_energy_ev": [5.7, 6.2, 6.7, 7.2, 7.7, 8.2, 8.7, 9.2, 9.7], "epsilon_2": [0.001, 0.01, 0.031, 0.071, 0.14, 0.231, 0.368, 0.555, 0.817]}, "notes_on_the_results": {"remarks": ["Cell 4 gave no elastic constants. They came out unstable, which this method's noise can cause.", "Cell 5 gave no elastic constants. They came out unstable, which this method's noise can cause.", "HSE06's highest filled and lowest empty levels at Γ, which may be a defect's, lie 6.13, 5.66, 5.88, 5.69 eV apart in the cells. It puts the six levels on each side of the gap 1.12 eV further apart, on average, than r²SCAN does.", "Tauc's line is fitted to the cells' mean r²SCAN spectrum of independent electrons, raised by that much, where α is 30,000 to 200,000 cm⁻¹. α first reaches 10,000 cm⁻¹ at 6.95 eV and 100,000 cm⁻¹ at 8.80 eV.", "The cells' own indices are 1.455, 1.500, 1.511, 1.530, and those cells' mean density is 2.372 g/cm³."]}, "run_times": ["melt and quench on the learned potential PET-MAD-S 1.6 (with VASP's single points, to correct its pressure), 6 runs (99 atoms): 5,064 to 9,046 s each on 4 vCPUs (AMD EPYC).", "r²SCAN+rVV10 relaxation in VASP, 6 runs (99 atoms): 304 to 437 s each on 16 vCPUs (AMD EPYC).", "r²SCAN response to a field in VASP, 4 runs (99 atoms): 589 to 1,555 s each on 16 vCPUs (AMD EPYC, Intel Xeon).", "r²SCAN response to a field in VASP (again, by damped steps, as the Born charges had missed their sum rule), 2 runs (99 atoms): 1,045 to 2,668 s each on 16 vCPUs (AMD EPYC, Intel Xeon).", "r²SCAN+rVV10 force constants in VASP, 4 runs (99 atoms): 401 to 682 s each on 16 vCPUs (AMD EPYC, Intel Xeon).", "r²SCAN+rVV10 elastic constants in VASP, 4 runs (99 atoms): 583 to 1,285 s each on 16 vCPUs (AMD EPYC, Intel Xeon).", "HSE06 levels in VASP, 4 runs (99 atoms): 117 to 180 s each on 16 vCPUs (AMD EPYC, Intel Xeon).", "r²SCAN optical spectrum in VASP, 4 runs (99 atoms): 363 to 607 s each on 16 vCPUs (AMD EPYC, Intel Xeon).", "r²SCAN+rVV10 elastic constants in VASP, with no result, 2 runs: 787 to 839 s each on 16 vCPUs (AMD EPYC, Intel Xeon)."]}